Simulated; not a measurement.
{"formula": "Ba2YCr2F11", "space_group": "P3_2", "property": "band gap", "method": {"name": "HSE06, without phonons or spin–orbit coupling", "program": "dft", "known_error": "In our tests on 44 magnetic insulators of 3d metals, HSE06 missed the measured gap, mostly an edge of absorption, by 0.7 eV on average, and was usually too wide."}, "notes": ["HSE06's band edges were sought on its k-mesh, at points where the ground state's bands lie at or near their edges, and where its own levels pointed to a narrower gap. So a place that symmetry doesn't fix is usually taken from those bands, and is only rough.", "Excitations within a partly filled d shell can absorb light far below this gap.", "Coordinates of k are in the reciprocal axes of the conventional cell.", "The remaining notes are on the crystal's structure and ground state.", "r²SCAN+U can choose the wrong magnetic order, or give one to a crystal that really has none."], "caution": "The crystal's structure or ground state is in some doubt; see the notes after the results.", "structure": {"cell": {"a": 7.826, "c": 13.27}, "sites": [["Ba", "3a", -0.012, 0.1358, 0], ["Ba", "3a", 0.5055, 0.1896, 0.7978], ["Y", "3a", 0.1995, 0.5611, 0.2356], ["Cr", "3a", 0.0331, 0.3791, 0.7339], ["Cr", "3a", 0.3378, 0.2865, 0.5664], ["F", "3a", -0.0273, 0.3832, 0.1296], ["F", "3a", 0.0385, 0.2785, 0.3124], ["F", "3a", 0.0929, 0.5163, 0.6011], ["F", "3a", 0.0695, 0.1547, 0.5124], ["F", "3a", 0.062, 0.791, 0.0382], ["F", "3a", 0.1211, 0.4689, 0.8916], ["F", "3a", 0.257, 0.6439, 0.4118], ["F", "3a", 0.2905, 0.1655, 0.1423], ["F", "3a", 0.3682, 0.3349, 0.9413], ["F", "3a", 0.4691, 0.371, 0.4293], ["F", "3a", 0.599, 0.3596, 0.6188]], "relaxed_in": "r²SCAN+U (U = 1 eV on Cr)", "starting_structure": "a calculated one from the Materials Project"}, "values": {"band_gap_eV": 4.27, "gap_type": "direct", "valence_top_at": "near k = (0.67, −0.33, 0.04)", "conduction_bottom_at": "near k = (0.67, −0.33, 0.04)", "least_direct_gap_eV": 4.27, "sizes_of_the_largest_moments_within_atomic_spheres_μB": {"Cr": 3.09}}, "ground_state": {"method": "r²SCAN+U", "program": "dft", "energy_above_hull_meV_per_atom": 89, "band_gap_eV": 2.35, "magnetic_order": "ferromagnetic", "kind_of_order_is_decided_in_this_method": false}, "notes_on_the_results": {"notes": ["Both edges belong to the majority spin.", "The valence bands are as high at M, to within 0.01 eV.", "The remaining notes are on the crystal's structure and ground state.", "The crystal's relaxation moved far from the starting structure.", "The lowest calculated mixture of competing phases rests on the fitted energy of Cr, with which that metal's compounds are usually off by 0.1 eV for each of its atoms, and seldom by over 0.3. Alloys and other metal-rich compounds of Cr are left out in r²SCAN+U, and one of them might lower the mixture.", "The magnetic order is undecided, since the lowest states are too close to rank with confidence."]}, "run_times": {"this_property": ["HSE06 single point with band energies (48 atoms, 12 k-points, bands at 3 k-points, spin-polarised): 2.2 min on 32 vCPUs (AMD EPYC)."]}}